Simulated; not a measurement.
{"formula": "NaNi2IO6", "space_group": "R3", "property": "relaxed structure and formation energy", "method": {"name": "r²SCAN+U (U = 2.4 eV on Ni)", "program": "dft", "known_error": "On oxides and halides with a U in our tests, it missed measured formation enthalpies by 0.03 eV per atom and volumes by 1% on average. Its competing phases and elements may have used any of our builds. Put on one zero, their energies agreed within 0.13 meV per atom in nine of ten, but about one magnetic run in fifty ended in another state."}, "notes": ["A learned potential took the relaxation's first steps, and DFT finished it. No distortion of lower symmetry was looked for, except any that an order of spins or orbitals brings, so the crystal may be unstable against one.", "The values with spin–orbit coupling rest on a further run, with no atom moved and the spins started along c. All the others leave it out.", "The hull is built from a list of measured and predicted phases of these elements, in the same method. Most of those were relaxed by a learned potential and then loosely by DFT, which in a few left the potential's cell as it was.", "The energies of the metals with a U, and of O₂, F₂ and Cl₂, each have a shift that is fitted to measured formation enthalpies.", "A label such as Ni1 counts that element's sites, in the structure's order.", "The formation energy is relative to bcc Na, Ni's fitted energy, solid I₂ and O₂'s fitted energy.", "Our list of phases has no other structure of this formula, so none was compared.", "In our tests on oxides of divalent Mn or Ni, the gap in r²SCAN with a U was mostly too narrow, by up to 1.8 eV.", "r²SCAN+U can choose the wrong magnetic order, or give one to a crystal that really has none."], "structure": {"cell": {"a": 5.193, "c": 14.294}, "sites": [["Na", "3a", 0, 0, 0], ["Ni", "3a", 0, 0, 0.2016], ["Ni", "3a", 0, 0, 0.7139], ["I", "3a", 0, 0, 0.5183], ["O", "9b", 0.0258, 0.3496, 0.1163], ["O", "9b", 0.0689, 0.6993, 0.2688]], "relaxed_in": "r²SCAN+U (U = 2.4 eV on Ni)", "before_relaxation": {"source": "a calculated one from the Alexandria database", "space_group": "R3", "cell": {"a": 5.258, "c": 14.447}, "sites": [["Na", "3a", 0, 0, 0], ["Ni", "3a", 0, 0, 0.2044], ["Ni", "3a", 0, 0, 0.7164], ["I", "3a", 0, 0, 0.5199], ["O", "9b", 0.0263, 0.3495, 0.1176], ["O", "9b", 0.0695, 0.6994, 0.2702]]}}, "values": {"formation_energy_eV_per_atom": -1.05, "energy_above_hull_meV_per_atom": 0, "band_gap_eV": 2.36, "gap_is_direct": false, "least_direct_gap_eV": 2.48, "density_g_per_cm3": 5.42, "volume_Å3_per_atom": 11.13, "magnetic_order": "ferrimagnetic", "kind_of_order_is_decided_in_this_method": true, "net_moment_μB_per_formula_unit": 0.0, "formation_energy_with_spin_orbit_eV_per_atom": -1.041, "band_gap_with_spin_orbit_eV": 2.37, "dimensions_of_bonding": 3, "is_polar": true, "nearest_neighbours_Å": {"I–O": 1.89, "Ni–O": 2.01, "Na–O": 2.2}, "neighbours": {"Na": "6 O (3 at 2.20 and 3 at 2.42 Å) [NaO₆ octahedron, angles 78 to 104°]", "Ni1": "6 O (3 at 2.01 and 3 at 2.13 Å) [NiO₆ octahedron, angles 77 to 99°]", "Ni2": "6 O (3 at 2.07 and 3 at 2.17 Å) [NiO₆ octahedron, angles 72 to 99°]", "I": "6 O (3 at 1.89 and 3 at 1.90 Å) [IO₆ octahedron, angles 84 to 96°]", "O1": "1 I at 1.90 Å, 2 Ni at 2.07 and 2.13 Å and 1 Na at 2.42 Å", "O2": "1 I at 1.89 Å, 2 Ni at 2.01 and 2.17 Å and 1 Na at 2.20 Å"}, "shortest_distances_of_other_pairs_Å": {"Na–Ni": 2.88, "Ni–Ni": 3.72}, "lowest_mixture_of_other_formulas": [{"formula": "NaIO3", "space_group": "Pnma", "share_of_atoms": 0.5, "formation_energy_eV_per_atom": -1.045, "structure_is_from": "the Materials Project"}, {"formula": "Ni7O8", "space_group": "Fm-3m", "share_of_atoms": 0.429, "formation_energy_eV_per_atom": -1.166, "structure_is_from": "our own calculations"}, {"formula": "O2", "share_of_atoms": 0.071}], "energy_above_that_mixture_meV_per_atom": -28}, "notes_on_the_results": {"notes": ["Through its 6 O, Na shares a face with 1 Ni, edges with 3 Ni, and corners with 3 Ni and 6 I. Through its 6 O, Ni1 shares a face with 1 Na, edges with 3 I, and corners with 3 Na and 6 Ni (Ni–O–Ni 124 to 141°). Through its 6 O, Ni2 shares a face with 1 I, edges with 3 Na, and corners with 6 Ni (Ni–O–Ni 124 to 141°) and 3 I. Through its 6 O, I shares a face with 1 Ni, edges with 3 Ni, and corners with 6 Na and 3 Ni.", "The relaxed crystal is itself among the listed phases, one from Alexandria.", "Its opposed Ni moments are equal, as in an antiferromagnet, and it counts as ferrimagnetic only because no symmetry relates their sites.", "Occupations of the d shells' natural orbitals, out of 1 for each spin, with U = 2.4 eV on Ni: Ni1, majority 1.00 × 2, 0.99 × 3 and minority 0.99 × 3, 0.15 × 2; Ni2, majority 1.00 × 3, 0.99 × 2 and minority 1.00 × 2, 0.99, 0.14 × 2.", "The band gap runs from the top of the valence bands at a point near k = (0, 0, 1.14) in the spin of the positive moments to the bottom of the conduction bands at Γ in the other. The least direct gap within one spin lies at Γ. Here k is in the reciprocal axes of the conventional cell."]}, "run_times": {"relaxation_and_ground_state": ["The learned potential PET-OMat, first guess at the structure, which DFT may not use (10 atoms): 9 s on 4 vCPUs (Intel Xeon).", "r²SCAN+U single point, 12 runs: from 3 s (10 atoms, 4×4×4 k-mesh, light settings) to 36 s (20 atoms, 32 k-points, spin-polarised, light settings) on 4 vCPUs, summing to 2.9 min.", "r²SCAN+U relaxation, 3 runs (spin-polarised, 6 steps): from 16 s (10 atoms, 98 k-points) to 30 s (20 atoms, 49 k-points) on 4 vCPUs, summing to 74 s.", "r²SCAN+U single point with band energies, 3 runs (10 atoms, spin-polarised): from 15 s (4×4×4 k-mesh, bands at 15 k-points) to 44 s (7×7×7 k-mesh, bands at 10 k-points) on 4 vCPUs, summing to 89 s.", "r²SCAN+U+SOC single point with band energies (10 atoms, 4×4×4 k-mesh, bands at 15 k-points): 2.8 min on 4 vCPUs (Intel Xeon Platinum 8259CL).", "Together these used 34 vCPU-minutes."]}}